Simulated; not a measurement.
{"material": "amorphous Zr₄₇Hf₂₉Si₂₄ oxynitride with 9% N", "family": "amorphous high-κ oxides", "design": {"base": "Zr", "second": "Si", "second_percent": 24, "third": "Hf", "third_percent": 29, "fourth": null, "fourth_percent": 0, "nitrogen": 9}, "nominal_atomic_percent": {"Hf": 9.95, "N": 5.91, "O": 59.77, "Si": 8.24, "Zr": 16.13}, "method": "One cell of this glass, which learned potentials quenched from the melt and DFT then relaxed. One cell's values scatter about the glass's. Springs kept the hot anions from pairing. So fast a quench leaves more disorder than a real glass has, and the composition may really crystallise or unmix. VASP then calculated the cells in r²SCAN+rVV10 at one k-point, without spin. A cell counts as relaxed if no force is over 0.15 eV/Å. A learned potential proposes how the ions follow a strain or a field, and directions in which it slides are pinned. That can leave one cell's modulus a fifth too high. The moduli are Voigt's averages, an upper bound. Neighbours are counted within 1.32 times the cation's usual distance to its three nearest anions, and their means are over the cations. The mean bond length averages each kind of bond's median. The formation energy is from the elements' crystals and molecules, whose runs had their own cutoff and k-meshes, with no correction. The electrons' responses are plain r²SCAN's. The spectrum is of independent electrons on a finer mesh, with the empty bands raised by HSE06's shift. Tauc's line is fitted where α is 30,000 to 200,000 per cm, and no gap is given where it ends well below the cells' lowest transitions. The index is at 633 nm, from ε∞ in a finite field, with that spectrum's dispersion.", "check_against_measurements": {"summary": "Against measurements on dense films and bulk glasses of oxides and oxynitrides, this method's mean error, and its root-mean-square error in a change, were: density 1% low and 5% (45 cases); Young's modulus 18% low and 21% (29 cases); index 1% high and 3% (34 cases); dielectric constant κ 3% low and 37% (76 cases); Tauc gap 13% low and 23% (31 cases, and 1 with no value). Over amorphous materials of all sorts, they were 1% high and 2% for 50 bond lengths, and 1% high and 13% for 53 coordination numbers. No formation energy or thermal conductivity was compared.", "properties": {"density": {"bar": "met", "least_change_taken_as_resolved": "12%"}, "Young's modulus": {"bar": "missed, with an error in a change of 21% (23% among films), against a bar of 11% and 64% for predicting no change", "least_change_taken_as_resolved": "26%"}, "refractive index": {"bar": "missed, with an error in a change of 4.1% among films, against a bar of 3.5% and 19% for predicting no change", "least_change_taken_as_resolved": "7%"}, "dielectric constant κ": {"bar": "missed, with an error in a change of 37% (45% among films), against a bar of 15% and 90% for predicting no change", "least_change_taken_as_resolved": "57%"}, "Tauc gap": {"bar": "missed, with an error in a change of 23%, against a bar of 9% and 39% for predicting no change", "least_change_taken_as_resolved": "26%"}, "mean bond length": {"bar": "missed, with an error in a change of 2.7% among films, against a bar of 2% and 22% for predicting no change", "least_change_taken_as_resolved": "4%"}, "mean coordination number": {"bar": "missed, with an error in a change of 13% (15% among films), against a bar of 10% and 69% for predicting no change", "least_change_taken_as_resolved": "17%"}}}, "known_limit": "In the comparison with measurements, five of nine films with much La or Zr had a calculated κ of 1.6 to 1.8 times the measured one, though two of LaLuO₃ had a third too little. So a rise in κ that comes from adding either may not be real.", "atoms_in_the_cell": {"Hf": 10, "N": 6, "O": 59, "Si": 8, "Zr": 16}, "density_g_per_cm3": 6.147, "youngs_modulus_gpa": 124.706, "mean_coordination": 5.941, "mean_bond_length_angstrom": 2.05, "formation_energy_ev_per_atom": -3.292, "static_dielectric_constant": 17.471, "refractive_index": 2.1, "tauc_gap_ev": 4.399, "bulk_modulus_gpa": 129.256, "shear_modulus_gpa": 46.56, "electronic_dielectric_constant": 4.258, "hse06_gap_between_levels_at_gamma_ev": 4.418, "failures": [], "structure_from_the_learned_potential": {"cubic_cell_side_angstrom": 10.675, "positions_angstrom": {"Hf": [[6.189, 6.289, 4.572], [1.254, 0.966, 2.116], [5.195, 6.697, 1.064], [3.61, 10.192, 8.101], [4.756, 3.95, 6.513], [6.353, 9.024, 9.797], [4.341, 0.847, 2.843], [9.171, 7.282, 8.984], [0.833, 4.956, 7.304], [7.202, 9.887, 2.487]], "N": [[7.695, 3.813, 2.989], [3.003, 10.214, 4.02], [5.074, 7.922, 5.078], [7.865, 6.966, 5.685], [0.152, 9.145, 4.644], [8.501, 3.499, 0.323]], "O": [[3.311, 7.111, 10.507], [9.852, 0.452, 9.154], [0.843, 2.962, 6.698], [4.285, 5.209, 2.002], [5.306, 2.584, 3.271], [5.781, 2.217, 5.987], [2.647, 7.852, 4.365], [3.205, 0.34, 1.233], [2.506, 5.975, 8.448], [3.822, 8.02, 8.033], [2.1, 9.068, 6.534], [0.054, 1.064, 3.633], [3.207, 2.993, 5.368], [9.927, 6.129, 3.084], [9.667, 5.005, 6.46], [0.304, 8.219, 9.746], [7.775, 1.04, 3.523], [2.351, 3.968, 10.508], [9.156, 6.683, 0.31], [5.669, 3.386, 8.253], [1.654, 4.801, 3.239], [5.48, 10.065, 7.327], [1.002, 9.706, 1.374], [4.456, 1.29, 8.793], [1.737, 5.928, 5.933], [1.135, 6.823, 1.455], [8.99, 2.279, 5.67], [0.246, 2.025, 0.837], [6.957, 4.587, 5.894], [4.526, 5.118, 4.818], [7.167, 0.287, 9.478], [2.722, 2.234, 2.725], [7.918, 5.643, 8.238], [4.478, 9.654, 9.976], [5.574, 7.202, 9.647], [0.026, 4.617, 1.068], [10.016, 8.134, 7.359], [4.735, 5.888, 7.314], [5.808, 2.935, 0.164], [8.028, 9.352, 4.554], [4.028, 8.221, 2.187], [5.962, 0.594, 1.583], [6.458, 8.568, 1.052], [7.972, 2.592, 8.33], [7.762, 0.181, 6.605], [8.942, 8.661, 2.447], [10.573, 3.218, 9.198], [2.532, 0.884, 6.995], [7.457, 8.321, 8.163], [3.096, 3.439, 7.755], [2.026, 9.984, 9.336], [4.633, 5.086, 9.737], [6.764, 6.58, 2.74], [6.783, 5.523, 0.447], [8.496, 0.561, 1.018], [10.508, 0.357, 6.717], [5.469, 9.872, 3.576], [8.681, 9.094, 10.281], [0.009, 5.793, 8.953]], "Si": [[10.191, 3.261, 0.117], [8.64, 0.061, 10.155], [4.189, 6.539, 8.894], [4.116, 8.782, 3.795], [8.151, 5.541, 6.598], [2.38, 2.409, 6.639], [1.829, 9.257, 4.845], [0.6, 5.54, 2.355]], "Zr": [[1.632, 5.788, 10.262], [3.318, 7.106, 6.255], [4.034, 3.146, 9.741], [6.352, 1.331, 7.783], [7.014, 4.194, 9.595], [8.284, 5.305, 1.739], [10.258, 8.269, 0.991], [3.524, 3.988, 3.332], [6.908, 9.001, 6.339], [9.762, 2.053, 7.646], [9.4, 7.819, 4.334], [2.87, 9.191, 0.469], [0.483, 9.581, 8.01], [7.305, 2.706, 4.643], [9.456, 0.319, 4.923], [7.178, 2.283, 1.595]]}}, "structure_relaxed_by_dft": {"cubic_cell_side_angstrom": 10.67, "positions_angstrom": {"Hf": [[6.189, 6.261, 4.54], [1.27, 0.976, 2.098], [5.215, 6.718, 1.05], [3.604, 10.176, 8.091], [4.744, 3.943, 6.522], [6.342, 9.032, 9.75], [4.346, 0.844, 2.846], [9.168, 7.275, 8.979], [0.843, 4.925, 7.331], [7.196, 9.866, 2.48]], "N": [[7.657, 3.831, 2.995], [3.012, 10.206, 4.017], [5.09, 7.909, 5.076], [7.864, 6.935, 5.67], [0.157, 9.131, 4.624], [8.496, 3.508, 0.33]], "O": [[3.31, 7.1, 10.517], [9.841, 0.467, 9.134], [0.829, 2.943, 6.672], [4.358, 5.244, 2.07], [5.315, 2.577, 3.299], [5.759, 2.208, 5.998], [2.659, 7.841, 4.365], [3.205, 0.339, 1.241], [2.497, 5.952, 8.463], [3.794, 8.003, 8.032], [2.101, 9.055, 6.525], [0.082, 1.064, 3.627], [3.204, 2.982, 5.358], [9.927, 6.119, 3.098], [9.652, 4.947, 6.498], [0.3, 8.227, 9.739], [7.779, 1.039, 3.508], [2.362, 3.993, 10.529], [9.171, 6.682, 0.308], [5.639, 3.379, 8.262], [1.674, 4.799, 3.23], [5.505, 10.016, 7.406], [1.007, 9.714, 1.368], [4.438, 1.282, 8.785], [1.721, 5.908, 5.945], [1.135, 6.835, 1.473], [8.981, 2.28, 5.646], [0.252, 2.033, 0.822], [6.935, 4.575, 5.903], [4.508, 5.126, 4.849], [7.165, 0.3, 9.474], [2.745, 2.242, 2.701], [7.9, 5.641, 8.24], [4.464, 9.646, 9.972], [5.572, 7.205, 9.628], [0.027, 4.624, 1.068], [10.018, 8.126, 7.351], [4.72, 5.875, 7.323], [5.794, 2.942, 0.178], [8.03, 9.342, 4.549], [4.035, 8.225, 2.182], [5.96, 0.596, 1.586], [6.446, 8.586, 1.024], [7.95, 2.602, 8.324], [7.734, 0.189, 6.584], [8.936, 8.675, 2.429], [10.57, 3.241, 9.176], [2.522, 0.866, 6.982], [7.465, 8.306, 8.147], [3.061, 3.433, 7.751], [2.025, 9.965, 9.328], [4.651, 5.079, 9.748], [6.829, 6.644, 2.748], [6.787, 5.539, 0.453], [8.496, 0.561, 1.016], [10.488, 0.364, 6.697], [5.477, 9.864, 3.578], [8.673, 9.091, 10.265], [0.006, 5.807, 8.944]], "Si": [[10.182, 3.267, 0.103], [8.64, 0.066, 10.146], [4.181, 6.524, 8.896], [4.123, 8.773, 3.796], [8.143, 5.518, 6.6], [2.364, 2.395, 6.622], [1.831, 9.252, 4.833], [0.607, 5.542, 2.362]], "Zr": [[1.608, 5.802, 10.274], [3.306, 7.086, 6.249], [4.021, 3.131, 9.75], [6.342, 1.329, 7.788], [6.986, 4.211, 9.589], [8.298, 5.305, 1.732], [10.258, 8.289, 0.986], [3.538, 3.993, 3.345], [6.904, 8.981, 6.327], [9.738, 2.07, 7.613], [9.389, 7.806, 4.318], [2.876, 9.186, 0.467], [0.479, 9.588, 7.991], [7.273, 2.695, 4.638], [9.458, 0.324, 4.896], [7.175, 2.281, 1.594]]}}, "run_times": ["melt and quench on the learned potential PET-MAD-S 1.6 (with VASP's single points, to correct its pressure), 6 runs (99 to 102 atoms): 4,777 to 6,736 s each on 4 vCPUs (AMD EPYC, Intel Xeon).", "r²SCAN+rVV10 relaxation in VASP, 6 runs (99 to 102 atoms): 172 to 1,002 s each on 16 vCPUs (AMD EPYC, Intel Xeon).", "r²SCAN response to a field in VASP, 4 runs (99 to 102 atoms): 738 to 2,468 s each on 16 vCPUs (AMD EPYC, Intel Xeon).", "r²SCAN+rVV10 force constants in VASP, 4 runs (99 to 102 atoms): 468 to 631 s each on 16 vCPUs (AMD EPYC, Intel Xeon).", "r²SCAN+rVV10 elastic constants in VASP, 6 runs (99 to 102 atoms): 511 to 1,451 s each on 16 vCPUs (AMD EPYC).", "HSE06 levels in VASP, 4 runs (99 to 102 atoms): 183 to 286 s each on 16 vCPUs (AMD EPYC).", "r²SCAN optical spectrum in VASP, 4 runs (99 to 102 atoms): 507 to 809 s each on 16 vCPUs (AMD EPYC, Intel Xeon)."]}